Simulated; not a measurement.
{"molecule": "W(CO)4(SMe2)", "what": "The cross section and rate for the ionisation of tetracarbonyl(dimethyl sulfide)tungsten by electrons, with its polarisability, in the gas", "formula": "C6H6O4SW", "ligands": {"CO": "carbonyl", "SMe2": "dimethyl sulfide"}, "about": "Each species is calculated as one molecule in vacuum, in its lowest form found. Molecules are chosen to fill series, and some have never been made.", "series": ["The ions of M(CO)4(SMe2), in the gas", "The ions of W(CO)4L (L neutral), in the gas"], "method": {"structure": "The lowest form found of the neutral, a singlet, from starts that the learned potential OrbMol-v2 proposed. It was relaxed in ωB97X-D3(BJ), in PySCF.", "cross_section": "The binary-encounter-Bethe (BEB) model of Kim and Rudd (Phys. Rev. A 50, 3954), a formula with no fitted constant, on the binding and kinetic energies of Hartree–Fock orbitals from PySCF 2.15.1. Those are in def2-TZVP. The level with the largest share (100%) of the orbital that ωB97X-D3(BJ)'s ion lacks is moved to ωB97M-V's vertical ionisation energy, as is any that lies above that, and the others keep Hartree–Fock's energies, which are often too deep. The rates depend strongly on those levels, so they're rougher than the peak. It's the total over all the ions that a collision gives, but leaves out excitation followed by autoionisation. Orbitals of like energies are listed together. Atoms beyond Ne have that basis uncontracted, and SBKJC core potentials, after Huo and Kim (Chem. Phys. Lett. 319, 576). Ionisation from those cores is left out.", "on_G₀W₀'s_levels": "The same sum, on ωB97X-D3(BJ)'s orbitals in that basis, with their binding energies from PySCF's G₀W₀ (density-fitted, by analytic continuation), and with no level moved. Each estimates a band of the photoelectron spectrum, without spin–orbit coupling, though beyond about 20 eV a real band often breaks up into satellites. Levels that DFT puts deeper than 40 eV only keep DFT's energies, and are marked so. A level's make-up is Löwdin's, in the free atoms' orbitals.", "dipole_and_polarisability": "ωB97M-V without its VV10 term, in PySCF, with all electrons in x2c-TZVPPall and diffuse functions. The polarisability is the electronic part alone, from the dipole in small static fields."}, "checks_against_measurements": ["On 1 measured peak cross section of a transition metal's compound, BEB on Hartree–Fock's levels is off by 0.30 Å² (2.0%), but that is too few to judge. BEB on G₀W₀'s levels is off by 9.7%.", "The rates, and the cross sections away from the peak, aren't checked.", "On 23 measured first photoelectron bands of transition metals' compounds (mostly closed shells), G₀W₀ is off by a mean of 0.25 eV (2.6%) and at most 0.7 eV, which passes the limit of 5% that was set beforehand. Their deeper levels aren't checked.", "On 16 measured polarisabilities (of hydrides, halides, three metallocenes and OsO4), ωB97M-V is off by a mean of 0.31 Å³ (3.6%), which passes the limit of 6% that was set beforehand, as do its trends. It had no case like this one, so this counts as unchecked."], "vertical_ionisation_energy_eV": {"ωB97M-V": 7.24, "PBE0-D3(BJ)": 7.49, "r²SCAN-D4": 7.56, "B2GP-PLYP-D3(BJ)": 7.6}, "Hartree–Fock_orbitals_[binding_eV,kinetic_eV,electrons]": [[7.8, 40.2, 2, "moved to the ionisation energy"], [8.0, 40.0, 2], [8.2, 39.9, 2], [11.4, 24.0, 2], [14.0, 27.1, 2], [14.9, 29.4, 2], [15.5, 52.6, 2], [16.0, 52.9, 4], [16.5, 37.6, 4], [16.5, 50.8, 6], [16.9, 37.4, 2], [17.2, 49.5, 6], [17.4, 42.7, 2], [17.7, 27.7, 4], [18.6, 47.9, 2], [20.8, 66.9, 4], [21.5, 69.9, 2], [22.1, 58.8, 2], [23.5, 26.0, 2], [27.0, 34.1, 2], [30.5, 21.6, 2], [39.5, 76.6, 4], [40.6, 77.2, 4], [52.4, 48.7, 6], [92.2, 36.3, 2], [308.4, 436.1, 12], [561.1, 794.4, 8]], "BEB_cross_section_Å²": {"8 eV": 0.193, "10 eV": 1.44, "12 eV": 2.69, "15 eV": 4.5, "20 eV": 8.71, "30 eV": 16.3, "50 eV": 23.0, "70 eV": 24.9, "100 eV": 24.6, "200 eV": 20.2, "500 eV": 12.1, "1000 eV": 7.45}, "its_peak": {"eV": 80, "Å²": 25.0}, "BEB_rate_coefficient_for_Maxwellian_electrons_m³_per_s": {"kT = 2 eV": {"value": 1.5e-15, "with_the_methods'_highest_and_lowest_ionisation_energies": [1.3e-15, 1.5e-15]}, "kT = 3 eV": {"value": 7.9e-15, "with_the_methods'_highest_and_lowest_ionisation_energies": [7.4e-15, 7.9e-15]}, "kT = 5 eV": {"value": 3.8e-14, "with_the_methods'_highest_and_lowest_ionisation_energies": [3.7e-14, 3.8e-14]}, "kT = 10 eV": {"value": 1.7e-13, "with_the_methods'_highest_and_lowest_ionisation_energies": [1.7e-13, 1.7e-13]}}, "on_G₀W₀'s_levels": {"G₀W₀_levels_[binding_eV,kinetic_eV,electrons,make-up]": [[7.2, 43.5, 2, "58% W 5d, 23% O 2p"], [7.5, 43.4, 2, "61% W 5d, 24% O 2p"], [7.6, 42.9, 2, "62% W 5d, 23% O 2p"], [10.5, 25.1, 2, "75% S 3p"], [12.9, 29.0, 2, "44% S 3p, 25% C 2p"], [13.3, 53.2, 2, "33% C 2s, 33% O 2p"], [13.8, 54.1, 2, "48% O 2p, 22% C 2p"], [13.9, 30.4, 2, "54% C 2p, 23% H 1s"], [14.2, 52.4, 6, "50% O 2p, 27% C 2p"], [14.6, 50.2, 4, "57% O 2p, 34% C 2p"], [15.2, 51.2, 6, "60% O 2p, 31% C 2p"], [15.3, 31.3, 2, "57% C 2p, 30% H 1s"], [15.3, 40.2, 2, "43% C 2p, 33% O 2p"], [15.7, 36.4, 2, "44% C 2p, 28% O 2p"], [15.7, 46.6, 2, "31% O 2p, 30% C 2p"], [16.3, 24.3, 2, "55% C 2p, 27% H 1s"], [16.4, 34.9, 2, "41% C 2p"], [17.7, 66.6, 4, "46% O 2p, 22% C 2s"], [18.2, 70.2, 2, "56% O 2p, 20% O 2s"], [18.6, 55.4, 2, "29% C 2s, 28% O 2p"], [20.8, 26.9, 2, "28% S 3s, 24% H 1s"], [23.8, 34.9, 2, "52% C 2s, 34% H 1s"], [26.2, 21.3, 2, "39% S 3s, 31% C 2s"], [33.1, 77.8, 4, "58% O 2s"], [34.0, 78.4, 4, "58% O 2s"], [47.3, 49.1, 6, "97% W 5p", "DFT's"], [82.8, 37.0, 2, "94% W 5s", "DFT's"], [282.0, 435.4, 12, "99% C 1s", "DFT's"], [524.4, 793.7, 8, "100% O 1s", "DFT's"]], "BEB_cross_section_Å²": {"8 eV": 0.348, "10 eV": 1.68, "12 eV": 3.06, "15 eV": 5.34, "20 eV": 11.3, "30 eV": 20.1, "50 eV": 27.4, "70 eV": 29.2, "100 eV": 28.7, "200 eV": 23.2, "500 eV": 13.8, "1000 eV": 8.45}, "its_peak": {"eV": 76, "Å²": 29.3}, "BEB_rate_coefficient_for_Maxwellian_electrons_m³_per_s": {"kT = 2 eV": 1.8e-15, "kT = 3 eV": 9.6e-15, "kT = 5 eV": 4.7e-14, "kT = 10 eV": 2.1e-13}, "agreement": "Its first level, at 7.25 eV, is within 1% of ωB97M-V's vertical ionisation energy without its spin–orbit shift. Its peak is 17% above that on Hartree–Fock's levels, and its rate at kT = 3 eV is 22% above theirs."}, "in_ωB97M-V": {"dipole_moment_D": 6.91, "mean_polarisability_Å³": 24.2}, "atoms_in_ωB97X-D3(BJ)_Å": "W 0.000 0.000 0.000; C -1.149 1.519 -0.320; O -1.854 2.429 -0.463; C 0.586 0.030 -1.905; O 0.931 0.039 -3.004; C -1.565 -1.180 -0.580; O -2.477 -1.772 -0.950; C 1.492 1.340 0.398; O 2.284 2.153 0.571; C -2.092 -0.764 2.743; S -0.347 -0.515 2.400; C -0.029 0.936 3.408; H -2.239 -0.947 3.816; H -2.413 -1.646 2.173; H -2.669 0.111 2.414; H -0.650 1.775 3.066; H 1.031 1.193 3.284; H -0.230 0.708 4.464", "run_times": ["ωB97X-D3(BJ) relaxations of a neutral species, with its vibrations, and its single points in four functionals and with spin–orbit coupling, and its ions at that structure, its Hartree–Fock orbitals and its dipole in small fields, in PySCF (18 atoms): 1,459 s on 16 vCPUs (AMD EPYC).", "ωB97X-D3(BJ) single points of a neutral and its cation, with the neutral's Hartree–Fock orbitals and G0W0 levels, in PySCF (18 atoms): 417 s on 16 vCPUs (AMD EPYC)."]}